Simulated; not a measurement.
{"material": "amorphous SiO₂/largely crystalline HfO₂ with an oxide layer of 50% Dy and 50% P", "family": "dipole layers between amorphous silica and largely crystalline hafnia", "design": {"dopant": "Dy", "codopant": "P", "share": 50}, "added_cations_1e14_per_cm2": {"Dy": 3.63, "P": 3.63}, "method": "Learned potentials made this structure. NEP89 quenched the two films, and PET-MAD relaxed them, and then, with every mass set to 25 u, melted the middle of the stack at 5000 K, held it at 3200 K for 4.5 ps, cooled it to 1400 K in 9 ps and then to 100 K, and relaxed it. r²SCAN in our DFT code at 500 eV (PAW, Γ point, dipole correction) then relaxed it for up to 12 steps, towards 0.12 eV/Å. Atoms tagged 0 stayed where the potentials put them, and those tagged 2 moved as one body. The undoped stacks' and crystalline oxides' values were calculated beforehand in our DFT code, with the same PAW files. A threshold shift is the vacuum step of a blank, which is the same stack with a layer of HfO₂, less this stack's. The learned potential is poor for open 4f shells, so it melted Y in place of Dy, and only the DFT relaxation tells the two apart. There Dy is trivalent, with its 4f electrons held in the core, so their levels are left out of the gap. In trials with P alone, no chain of bonds joined the silica to the hafnia in 3 of 16 cells. The shift of such a cell is that of two separate faces with the oxide between them, and not of a bonded gate stack.", "check_against_measurements": "This method missed its check: for six elements, differences between mean shifts were 0.32 V off, where 0.25 was allowed and predicting no change gives 0.44. That supports a large change's direction, and not its size. The other quantities are unchecked. Measured with Dy alone, in other stacks: about −0.25 V from a 1 nm cap, of which an unknown share reached the interface (Van Elshocht et al., Journal of Vacuum Science and Technology B 27, 209, 2009). No measured shift was compared for P.", "limits": "There is no silicon channel, gate metal or fixed charge, and the layer was put at the interface by hand. The potentials have no explicit long-range electrostatics. PET-MAD's energies favour large dipoles more than r²SCAN's do, so it probably exaggerates differences between layers. The slab's free faces can set its gap. The melt's height is fixed by an assumed volume for each oxide, which the added thickness mostly repeats.", "note": "This is one small glass. Its step scatters from glass to glass by 0.6 to 1.2 V, depending on the layer, so only the mean of many is a prediction. A state's shares are as our DFT code divides it among the atoms, and another division would give other shares.", "caution": "Some of these results are doubtful; see the notes after them.", "zero_of_the_shifts": "The blank only adds HfO₂ to HfO₂, which should shift nothing, yet its vacuum step lies 0.26 ± 0.05 V from that of the stack with no layer, for an unknown cause. So the zero of these shifts is unsure by about that much, and those from the blank were mostly more negative than the measured ones. This layer's mean shift is negative from the blank and positive from the stack with no layer, so the calculation doesn't show which way it moves a threshold.", "threshold_shift_of_all_cells_V": {"mean": -0.204, "standard_error": 0.08, "cells": 128, "mean_from_the_stack_with_no_layer": 0.061}, "r2SCAN": {"vacuum_step_hafnia_less_silica_eV": -2.573, "slab_gap_eV": 3.671, "highest_filled_state_shares": {"Si": 0.03, "O": 0.96, "Hf": 0.0, "Dy": 0.02, "P": 0.0}, "lowest_empty_state_shares": {"Si": 0.0, "O": 0.4, "Hf": 0.6, "Dy": 0.0, "P": 0.0}, "threshold_shift_V": 0.789, "largest_force_left_eV_per_angstrom": 0.065, "dopants": {"Dy": {"effective_coordination_number": 5.03, "oxygen_bond_angstrom": 2.246, "share_of_its_oxygens_on_Si": 0.39, "share_of_its_oxygens_on_Hf": 0.39}, "P": {"effective_coordination_number": 3.95, "oxygen_bond_angstrom": 1.535, "share_of_its_oxygens_on_Si": 0.12, "share_of_its_oxygens_on_Hf": 0.56}}, "Si_O_Si_bridges": 42, "oxygens_on_one_Si": 12, "O_O_bonds": 0}, "structure_from_the_learned_potentials": {"cell_angstrom": [10.5, 10.5, 30.0], "elements": "Si Si Si O O Si O Si O O O O O Si O Si O Si O O O Si O O Si O O O O O Si Si Si O Si Si O Si O O O O Si O Si O O O O O Si Si O O O Si Si O O O Si O O Si O O O O O O O O O O Hf O Hf Hf Hf O O Hf O O O O O O Hf Hf O Hf Hf O O Hf Hf O O Hf Hf Hf O O O Hf O Hf O Hf Hf O O O O O Hf O O Hf O O O O O O O O O O Hf O O O O O Hf O O Hf O O O Hf O Dy O O P Dy O O O O P O P Dy O O Dy O O P O O O O", "tags": "011111111000010101011101111100100011001111100111110000000001000010010111211122221121122112212122121221212111221211121122111121211211222121222221111111111111111111111111", "positions_angstrom": [[6.223, 4.49, 6.602], [6.138, 4.209, 9.743], [8.534, 2.57, 10.633], [4.24, 6.14, 14.033], [9.407, 1.253, 18.39], [2.407, 5.789, 9.953], [1.175, 5.036, 9.129], [0.918, 5.71, 16.745], [9.913, 5.338, 16.246], [4.187, 0.811, 5.952], [7.568, 8.087, 6.054], [6.368, 3.982, 8.13], [7.666, 4.291, 5.854], [3.088, 6.686, 15.048], [9.73, 7.758, 7.535], [4.988, 4.671, 14.188], [4.166, 2.169, 8.146], [7.699, 9.286, 14.177], [9.373, 4.705, 7.789], [7.875, 0.414, 13.879], [3.011, 1.979, 11.859], [3.532, 0.426, 11.642], [4.89, 8.663, 6.407], [10.323, 0.698, 13.506], [5.884, 9.237, 11.788], [6.232, 5.788, 10.056], [6.886, 10.115, 10.862], [4.656, 10.069, 12.504], [3.679, 10.112, 8.245], [10.27, 10.38, 7.262], [7.423, 0.051, 9.403], [9.988, 9.17, 8.276], [6.169, 7.696, 6.862], [6.127, 0.39, 8.427], [5.362, 7.059, 9.598], [3.706, 3.469, 11.596], [9.416, 6.224, 5.505], [9.2, 7.764, 6.0], [9.867, 3.375, 10.2], [6.858, 8.648, 12.951], [2.492, 2.023, 15.897], [0.148, 8.809, 11.545], [1.345, 8.738, 10.494], [8.571, 9.499, 8.953], [10.389, 3.931, 8.801], [3.872, 6.342, 9.234], [8.27, 1.424, 9.555], [7.34, 3.609, 10.62], [1.919, 7.213, 10.554], [9.124, 8.581, 14.54], [9.216, 4.729, 6.159], [3.746, 9.859, 6.625], [6.428, 7.874, 8.486], [5.076, 3.48, 5.997], [2.205, 9.547, 6.085], [0.645, 10.102, 5.929], [0.906, 2.618, 6.26], [0.977, 9.071, 8.896], [0.717, 1.18, 5.457], [4.829, 3.514, 10.408], [3.995, 2.358, 6.526], [5.842, 6.102, 6.564], [2.51, 2.918, 6.134], [4.596, 0.791, 8.908], [4.314, 3.746, 13.06], [0.59, 2.769, 7.88], [10.373, 3.712, 5.583], [2.401, 9.871, 11.14], [10.183, 8.895, 5.234], [5.217, 8.087, 10.843], [4.549, 0.799, 10.447], [2.727, 4.696, 11.143], [9.801, 4.674, 22.944], [6.558, 2.012, 19.097], [6.263, 2.8, 20.942], [4.402, 3.496, 20.764], [1.052, 0.54, 23.237], [6.301, 8.448, 24.334], [2.797, 3.201, 24.336], [6.301, 9.922, 22.945], [6.142, 6.83, 18.69], [9.762, 4.929, 20.486], [6.301, 1.949, 22.751], [1.023, 1.105, 21.109], [5.011, 8.694, 20.792], [4.549, 1.905, 24.709], [1.051, 1.91, 24.709], [4.846, 0.891, 21.059], [6.263, 10.144, 20.121], [9.801, 3.203, 24.336], [2.802, 9.924, 22.95], [6.264, 7.049, 20.608], [6.298, 3.2, 24.336], [0.792, 7.31, 16.998], [1.051, 7.158, 24.71], [9.804, 8.452, 24.338], [2.885, 1.452, 20.408], [2.801, 1.952, 22.751], [6.948, 1.662, 16.63], [4.551, 0.538, 23.236], [4.549, 5.786, 23.23], [5.641, 0.055, 16.381], [6.304, 7.198, 22.747], [0.998, 8.472, 21.197], [8.047, 1.905, 24.707], [9.63, 1.71, 20.436], [10.397, 3.324, 19.67], [3.053, 4.965, 19.948], [8.052, 7.155, 24.703], [1.05, 5.791, 23.233], [2.914, 8.316, 20.848], [1.047, 4.352, 24.763], [4.477, 6.037, 21.1], [4.19, 4.877, 18.292], [4.731, 2.245, 17.478], [4.549, 4.346, 24.757], [3.075, 3.59, 17.089], [1.171, 5.357, 21.095], [9.807, 1.954, 22.753], [2.802, 8.45, 24.336], [2.631, 2.835, 19.046], [4.572, 4.348, 15.774], [7.603, 8.646, 20.539], [7.777, 0.824, 21.081], [8.049, 4.347, 24.759], [2.858, 10.031, 19.667], [9.803, 9.924, 22.949], [5.732, 9.992, 18.254], [8.177, 3.449, 20.877], [6.3, 4.672, 22.944], [9.632, 8.082, 20.729], [8.72, 9.394, 17.638], [4.552, 7.153, 24.703], [2.8, 7.201, 22.749], [9.812, 7.204, 22.75], [2.788, 7.115, 19.33], [8.05, 5.786, 23.232], [8.036, 6.056, 21.18], [2.798, 4.674, 22.948], [8.051, 0.536, 23.236], [4.553, 9.595, 24.761], [8.05, 9.596, 24.762], [1.053, 9.6, 24.766], [5.487, 5.965, 17.093], [2.124, 5.396, 15.615], [2.408, 8.691, 17.685], [9.862, 9.92, 19.796], [2.118, 7.795, 14.474], [6.22, 2.529, 17.678], [0.719, 9.205, 13.556], [2.374, 0.172, 14.15], [9.769, 6.658, 19.39], [6.749, 9.212, 15.494], [4.635, 1.121, 14.886], [9.798, 10.275, 18.26], [3.495, 10.226, 16.416], [9.03, 1.432, 13.537], [8.992, 7.509, 16.577], [8.677, 1.959, 12.115], [0.644, 10.043, 17.594], [8.054, 4.212, 15.599], [6.711, 3.972, 17.499], [1.562, 4.811, 17.937], [3.176, 0.791, 15.255], [8.988, 2.591, 14.489], [7.267, 6.255, 16.224], [6.571, 4.576, 14.124], [3.921, 7.189, 16.419]]}, "structure_after_r2SCAN": {"cell_angstrom": [10.5, 10.5, 30.0], "elements": "Si Si Si O O Si O Si O O O O O Si O Si O Si O O O Si O O Si O O O O O Si Si Si O Si Si O Si O O O O Si O Si O O O O O Si Si O O O Si Si O O O Si O O Si O O O O O O O O O O Hf O Hf Hf Hf O O Hf O O O O O O Hf Hf O Hf Hf O O Hf Hf O O Hf Hf Hf O O O Hf O Hf O Hf Hf O O O O O Hf O O Hf O O O O O O O O O O Hf O O O O O Hf O O Hf O O O Hf O Dy O O P Dy O O O O P O P Dy O O Dy O O P O O O O", "tags": "011111111000010101011101111100100011001111100111110000000001000010010111211122221121122112212122121221212111221211121122111121211211222121222221111111111111111111111111", "positions_angstrom": [[6.223, 4.49, 6.602], [6.136, 4.234, 9.734], [8.524, 2.585, 10.596], [3.996, 6.432, 13.789], [9.265, 1.755, 18.147], [2.37, 5.852, 9.903], [1.146, 5.075, 9.094], [0.727, 6.039, 16.514], [9.735, 5.663, 16.023], [4.187, 0.811, 5.952], [7.568, 8.087, 6.054], [6.368, 3.982, 8.13], [7.666, 4.291, 5.854], [2.94, 7.024, 14.869], [9.73, 7.758, 7.535], [4.816, 5.012, 14.017], [4.166, 2.169, 8.146], [7.543, 9.393, 14.115], [9.373, 4.705, 7.789], [7.648, 0.528, 13.779], [3.001, 2.067, 11.815], [3.467, 0.483, 11.676], [4.89, 8.663, 6.407], [10.116, 0.918, 13.852], [5.808, 9.275, 11.74], [6.172, 5.811, 10.057], [6.856, 10.135, 10.849], [4.605, 10.103, 12.509], [3.679, 10.112, 8.245], [10.27, 10.38, 7.262], [7.422, 0.054, 9.392], [9.988, 9.17, 8.276], [6.169, 7.696, 6.862], [6.127, 0.39, 8.427], [5.322, 7.088, 9.57], [3.68, 3.545, 11.534], [9.416, 6.224, 5.505], [9.2, 7.764, 6.0], [9.87, 3.381, 10.199], [6.762, 8.662, 12.912], [2.357, 2.359, 15.647], [0.051, 8.889, 11.491], [1.303, 8.775, 10.498], [8.571, 9.499, 8.953], [10.389, 3.931, 8.801], [3.826, 6.405, 9.18], [8.248, 1.445, 9.52], [7.34, 3.639, 10.625], [1.877, 7.253, 10.567], [8.99, 8.776, 14.509], [9.216, 4.729, 6.159], [3.746, 9.859, 6.625], [6.428, 7.874, 8.486], [5.076, 3.48, 5.997], [2.205, 9.547, 6.085], [0.645, 10.102, 5.929], [0.906, 2.618, 6.26], [0.977, 9.071, 8.896], [0.717, 1.18, 5.457], [4.828, 3.527, 10.381], [3.995, 2.358, 6.526], [5.842, 6.102, 6.564], [2.51, 2.918, 6.134], [4.596, 0.791, 8.908], [4.243, 3.924, 12.996], [0.59, 2.769, 7.88], [10.373, 3.712, 5.583], [2.302, 9.937, 11.203], [10.183, 8.895, 5.234], [5.14, 8.132, 10.798], [4.481, 0.772, 10.445], [2.704, 4.753, 11.071], [9.501, 5.286, 22.771], [6.32, 2.37, 18.936], [6.058, 3.341, 20.729], [4.41, 4.313, 20.518], [0.752, 1.151, 23.064], [6.001, 9.059, 24.161], [2.497, 3.812, 24.163], [6.001, 10.533, 22.772], [5.865, 7.171, 18.578], [9.497, 5.462, 20.26], [6.0, 2.56, 22.578], [0.702, 1.57, 20.934], [4.727, 9.261, 20.577], [4.249, 2.516, 24.536], [0.751, 2.521, 24.536], [4.509, 1.471, 20.867], [5.978, 10.702, 19.922], [9.501, 3.814, 24.163], [2.502, 10.536, 22.777], [5.989, 7.615, 20.438], [5.998, 3.811, 24.163], [0.603, 7.628, 16.81], [0.751, 7.769, 24.537], [9.504, 9.063, 24.165], [2.549, 1.737, 20.162], [2.501, 2.563, 22.578], [6.722, 1.98, 16.487], [4.25, 1.149, 23.063], [4.248, 6.397, 23.056], [5.505, 0.336, 16.162], [6.004, 7.809, 22.574], [0.742, 8.89, 20.89], [7.747, 2.516, 24.534], [9.362, 2.214, 20.212], [10.155, 3.834, 19.498], [2.841, 5.442, 19.705], [7.752, 7.766, 24.53], [0.75, 6.402, 23.06], [2.684, 8.651, 20.596], [0.747, 4.963, 24.59], [4.062, 6.758, 20.93], [3.929, 5.276, 18.056], [4.497, 2.635, 17.321], [4.249, 4.957, 24.584], [2.878, 3.95, 16.87], [0.861, 5.925, 20.907], [9.507, 2.565, 22.58], [2.502, 9.061, 24.163], [2.469, 3.244, 18.953], [4.393, 4.713, 15.606], [7.304, 9.198, 20.299], [7.509, 1.381, 20.927], [7.749, 4.958, 24.586], [2.579, 10.394, 19.396], [9.503, 10.536, 22.776], [5.488, 10.4, 18.065], [7.927, 4.018, 20.643], [6.0, 5.283, 22.771], [9.353, 8.588, 20.508], [8.49, 9.901, 17.404], [4.252, 7.764, 24.53], [2.5, 7.812, 22.576], [9.511, 7.815, 22.577], [2.531, 7.509, 19.028], [7.75, 6.398, 23.059], [7.797, 6.664, 21.004], [2.498, 5.285, 22.774], [7.75, 1.147, 23.063], [4.253, 10.206, 24.588], [7.749, 10.208, 24.589], [0.753, 10.211, 24.593], [5.324, 6.31, 16.928], [1.955, 5.742, 15.414], [2.184, 9.056, 17.39], [9.564, 10.432, 19.589], [1.983, 8.202, 14.431], [5.986, 2.868, 17.5], [0.563, 9.495, 13.449], [2.325, 0.503, 13.869], [9.43, 7.191, 19.1], [6.561, 9.374, 15.418], [4.54, 1.471, 14.693], [9.577, 10.75, 18.038], [3.342, 10.565, 16.169], [8.808, 1.574, 13.554], [8.826, 7.847, 16.603], [8.743, 1.905, 12.042], [0.43, 10.431, 17.422], [7.873, 4.579, 15.427], [6.499, 4.302, 17.331], [1.334, 5.122, 17.713], [3.071, 1.142, 15.01], [8.548, 2.817, 14.346], [7.141, 6.584, 16.19], [6.4, 5.069, 14.0], [3.796, 7.522, 16.214]]}, "notes_on_the_results": {"known_limit": "Where our DFT code holds a lanthanide's 4f shell in the core, it uses pslibrary's PAW files with an added f projector. That projector was set by agreement with VASP, so a repeat in VASP isn't wholly independent. "}, "run_times": ["melt and quench of 2 cells with the learned potential PET-MAD, 64 runs (168 atoms): 2,572 to 6,268 s each on 4 vCPUs (AMD EPYC, Intel Xeon).", "r²SCAN relaxation in our DFT code, 128 runs (168 atoms): 143 to 1,090 s each on 16 vCPUs (AMD EPYC, Intel Xeon).", "HSE06 single point in our DFT code, 4 runs (168 atoms): 658 to 1,428 s each on 16 vCPUs (AMD EPYC, Intel Xeon)."]}